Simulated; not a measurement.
{"formula": "In5S8", "space_group": "F-43m", "property": "magnetocrystalline anisotropy and orbital moments", "method": {"name": "r²SCAN with spin–orbit coupling, by second variation with a local stand-in for r²SCAN's exchange–correlation kernel in the spins' response", "program": "dft", "known_error": "We haven't tested its orbital moments against measurements."}, "notes": ["These values belong to the calculated collinear order, which may well not be the real one, and another order would have others.", "Orbital moments are means over a site's atoms, within atomic spheres, in second variation, and positive where parallel to the atom's spin.", "The finest k-mesh has 125 points, with 171 empty bands and a smearing of 0.1 eV.", "An element's sites are numbered as they come in the structure."], "caution": "The crystal's structure or ground state is in some doubt; see the notes after the results.", "values": {"anisotropy_constant_MJ_per_m3": null, "orbital_moments_μB": {"spins along a": {"S2": 0.008}}}, "structure": {"cell": {"a": 10.748}, "sites": [["In", "4a", 0, 0, 0], ["In", "16e", 0.3821, 0.3821, 0.3821], ["S", "16e", 0.1341, 0.1341, 0.1341], ["S", "16e", 0.6221, 0.6221, 0.6221]], "relaxed_in": "r²SCAN", "starting_structure": "a calculated one from the Alexandria database"}, "ground_state": {"method": "r²SCAN", "program": "dft", "energy_above_hull_meV_per_atom": 94, "magnetic_order": "ferromagnetic"}, "notes_on_the_results": {"notes": ["Spin–orbit coupling is added to the collinear state by second variation. In r²SCAN the spin moments within atomic spheres are S2 0.17 μB.", "The crystal and its order are cubic, so to second order in the coupling no direction is favoured. The fourth-order constant that is left isn't calculated. In a metal it is usually some hundredths of a MJ/m³, but can be much more where an atom has a large orbital moment.", "The remaining notes are on the crystal's structure and ground state.", "DFT often gives a metal weak moments that the real one lacks, so this one's may not be real."]}, "run_times": {"this_property": ["r²SCAN single point with force-theorem magnetic anisotropy (13 atoms, 5×5×5 k-mesh, spin-polarised): 1.9 min on 4 vCPUs (AMD EPYC)."]}}